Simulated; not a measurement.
{"formula": "Na2CuF6", "space_group": "P2_1/c", "property": "Bader charges", "method": {"name": "r²SCAN, with Bader's analysis of the density", "program": "our DFT code", "known_error": "In our tests on over 100 crystals, our DFT code's and VASP's mean charges of an element differed by 0.01 e in the median, and by about 0.3 e at most, in perchlorates, where our DFT code's match a calculation with all the electrons."}, "notes": ["Sites are numbered by element in the order of the structure's list, and are given only where an element's atoms differ by 0.05 e or more.", "A Bader charge is not an oxidation state: in a salt it's usually smaller, and in an alloy it also counts how the atoms share the space.", "Our own script averages the atoms' charges, and gives any maximum of the density on a bond between two like atoms of a non-metal or metalloid to those atoms.", "The remaining notes are on the crystal's structure and ground state.", "r²SCAN can choose the wrong magnetic order, or give one to a crystal that really has none."], "caution": "The crystal's structure or ground state is in some doubt; see the notes after the results.", "structure": {"cell": {"a": 5.473, "b": 5.721, "c": 8.551, "beta": 121.49}, "sites": [["Na", "4e", 0.307, 0.0834, 0.7643], ["Cu", "2a", 0, 0, 0], ["F", "4e", 0.0939, 0.0477, 0.2282], ["F", "4e", 0.2109, 0.7363, 0.0667], ["F", "4e", 0.3302, 0.1711, 0.0485]], "relaxed_in": "r²SCAN", "starting_structure": "a calculated one from the Alexandria database"}, "values": {"mean_charges_e": {"Na": 0.92, "Cu": 1.81, "F": -0.61}, "charges_of_unlike_sites_e": {"F1": -0.56, "F2": -0.6, "F3": -0.67}, "mean_basin_volumes_Å3": {"Na": 8.3, "Cu": 6.3, "F": 15.0}}, "ground_state": {"method": "r²SCAN", "program": "our DFT code", "energy_above_hull_meV_per_atom": 11, "magnetic_order": "antiferromagnetic", "kind_of_order_is_decided_in_this_method": false}, "notes_on_the_results": {"notes": ["The remaining notes are on the crystal's structure and ground state.", "Learned potentials relaxed some other structures of this formula and put them higher, and DFT didn't calculate them, so one may still be lower.", "The magnetic order is undecided, since the lowest states are too close to rank with confidence.", "The gap depends on the order: in r²SCAN and on the same k-points, another state, with a net moment of 1.0 μB per formula unit, has a gap that is 0.09 eV narrower.", "Without a U, the gap in r²SCAN of a compound with moments on an open d shell can be several times too narrow."]}, "run_times": {"this_property": ["Our DFT code, r²SCAN single point with Bader charges (18 atoms, 168 k-points, spin-polarised): 57 s on 16 vCPUs (Intel Xeon)."]}}